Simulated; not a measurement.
{"formula": "Pd9Cu2Sb", "space_group": "P4/mmm", "property": "relaxed structure and formation energy", "method": {"name": "r²SCAN", "program": "dft", "known_error": "On alloys and other crystals with few anions or none in our tests, it missed measured formation enthalpies by 0.05 eV per atom and volumes by 1.5% on average. Its competing phases and elements may have used any of our builds. Put on one zero, their energies agreed within 0.13 meV per atom in nine of ten, but about one magnetic run in fifty ended in another state."}, "notes": ["A learned potential took the relaxation's first steps, and DFT finished it. No distortion of lower symmetry was looked for, except any that an order of spins or orbitals brings, so the crystal may be unstable against one.", "The values with spin–orbit coupling rest on a further run, with no atom moved. All the others leave it out.", "The hull is built from a list of measured and predicted phases of these elements, in the same method. Most of those were relaxed by a learned potential and then loosely by DFT, which in a few left the potential's cell as it was.", "In our tests the cohesive energies of 22 transition metals missed by 0.4 eV per atom on average, and a compound carries its elements' errors in proportion.", "The states at the Fermi level are averaged over about 0.1 eV.", "A label such as Pd1 counts that element's sites, in the structure's order.", "The formation energy is relative to fcc Pd (ferromagnetic in r²SCAN, unlike the real metal; the moments lower that metal by about 10 meV per Pd atom), fcc Cu and rhombohedral Sb.", "Our list of phases has no other structure of this formula, so none was compared."], "values": {"formation_energy_eV_per_atom": -0.163, "energy_above_hull_meV_per_atom": 38, "cohesive_energy_eV_per_atom": 4.1, "band_gap_eV": 0.0, "states_at_fermi_level_per_eV_per_atom": 0.78, "unenhanced_sommerfeld_coefficient_mJ_per_K2_per_mol_of_atoms": 1.85, "density_g_per_cm3": 11.25, "volume_Å3_per_atom": 14.84, "magnetic_order": "none", "formation_energy_with_spin_orbit_eV_per_atom": -0.161, "band_gap_with_spin_orbit_eV": 0.0, "states_at_fermi_level_with_spin_orbit_per_eV_per_atom": 0.77, "dimensions_of_bonding": 3, "is_polar": false, "nearest_neighbours_Å": {"Pd–Cu": 2.68, "Pd–Pd": 2.69, "Pd–Sb": 2.8}, "neighbours": {"Pd1": "8 Pd at 2.80 Å and 4 Sb at 2.81 Å [cuboctahedron]", "Pd2": "4 Cu at 2.68 Å and 8 Pd (4 at 2.69 and 4 at 2.81 Å) [cuboctahedron]", "Pd3": "8 Pd (4 at 2.69 and 4 at 2.71 Å) and 4 Cu at 2.81 Å [cuboctahedron]", "Pd4": "8 Pd (2 at 2.71, 2 at 2.80 and 4 at 2.81 Å), 2 Cu at 2.72 Å and 2 Sb at 2.80 Å [cuboctahedron]", "Cu": "12 Pd (4 at 2.68, 4 at 2.72 and 4 at 2.81 Å) [cuboctahedron]", "Sb": "12 Pd (8 at 2.80 and 4 at 2.81 Å) [cuboctahedron]"}, "shortest_distances_of_other_pairs_Å": {"Cu–Cu": 3.58, "Cu–Sb": 3.84, "Sb–Sb": 3.98}, "lowest_mixture_of_other_formulas": [{"formula": "Pd13Sb2", "space_group": "P-1", "share_of_atoms": 0.625, "formation_energy_eV_per_atom": -0.256, "structure_is_by_analogy": true}, {"formula": "PdCu", "space_group": "Pm-3m", "share_of_atoms": 0.333, "formation_energy_eV_per_atom": -0.124, "structure_is_from": "the Materials Project"}, {"formula": "Pd", "share_of_atoms": 0.042}], "energy_above_that_mixture_meV_per_atom": 38}, "structure": {"cell": {"a": 3.979, "c": 11.25}, "sites": [["Pd", "1a", 0, 0, 0], ["Pd", "2e", 0, 0.5, 0.5], ["Pd", "2g", 0, 0, 0.3386], ["Pd", "4i", 0, 0.5, 0.1755], ["Cu", "2h", 0.5, 0.5, 0.3409], ["Sb", "1c", 0.5, 0.5, 0]], "relaxed_in": "r²SCAN", "before_relaxation": {"source": "a calculated one from the Alexandria database", "space_group": "P4/mmm", "cell": {"a": 3.976, "c": 11.656}, "sites": [["Pd", "1a", 0, 0, 0], ["Pd", "2e", 0, 0.5, 0.5], ["Pd", "2g", 0, 0, 0.3381], ["Pd", "4i", 0, 0.5, 0.1752], ["Cu", "2h", 0.5, 0.5, 0.3402], ["Sb", "1c", 0.5, 0.5, 0]]}}, "notes_on_the_results": {"notes": ["No lower state came from starting with parallel or opposed spins. The first, coarse run had moments, which died in the relaxation."]}, "run_times": {"relaxation_and_ground_state": ["The learned potential PET-MAD, first guess at the structure, which DFT may not use (12 atoms): 10 s on 4 vCPUs (AMD EPYC).", "r²SCAN single point, 10 runs (12 atoms): from 14 s (196 k-points, light settings) to 61 s (196 k-points, spin-polarised, light settings) on 4 vCPUs (Intel Xeon), summing to 4.8 min.", "r²SCAN single point, 2 runs (24 atoms, spin-polarised, light settings): 17 s (98 k-points) and 32 s (100 k-points) on 16 vCPUs (Intel Xeon).", "r²SCAN relaxation, 2 runs (12 atoms, 200 k-points, spin-polarised): 25 s (5 steps) and 33 s (6 steps) on 16 vCPUs (Intel Xeon).", "r²SCAN single point with band energies (12 atoms, 256 k-points, bands at 126 k-points): 21 s on 16 vCPUs (Intel Xeon).", "r²SCAN single point with density of states (12 atoms, 150 k-points, 1,200-point k-mesh for the density of states): 14 s on 16 vCPUs (Intel Xeon).", "r²SCAN+SOC single point with density of states (12 atoms, 150 k-points, 1,200-point k-mesh for the density of states): 61 s on 16 vCPUs (Intel Xeon).", "Together these used 74 vCPU-minutes."]}}